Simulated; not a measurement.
{"property": "hyperfine couplings of a paramagnetic defect, as ESR and ENDOR would see them", "host": "wurtzite GaN", "formula": "GaN", "defect": "an interstitial Ga", "symbol": "Ga_i", "charge": 2, "spin_S": "1/2", "method": "Every coupling is calculated by DFT, and not measured, in the plane-wave PAW program VASP 6.6.1 (a patched build), with the tensors as in Szász, Hornos, Marsman and Gali (Phys. Rev. B 88, 075202). Each is under its method's name: the screened hybrid HSE06; DD-PBE0, an unscreened hybrid with a share of 1/ε∞ = 0.184 of exact exchange (with ε∞ from r²SCAN in our DFT code); the meta-GGA r²SCAN; or the GGA PBEsol. With less exact exchange a trapped carrier tends to spread further. The cell has 156 sites, on r²SCAN's lattice from our DFT code, with one mean-value k-point, a cutoff of 405 eV and the PAW files Ga_d_GW and N. The starting structure and the spin came from an earlier search over sites, shapes and spins, in r²SCAN and HSE06 in our DFT code. HSE06 relaxed it at that spin, aiming at forces under 0.05 eV/Å. Each method was then made self-consistent at that one structure and spin, from HSE06's orbitals. To show the one k-point's error, which is probably smaller in the hybrids, PBEsol was also run on a 2×2×2 Monkhorst–Pack mesh. The contact term includes VASP's perturbative term for the core's polarisation at N, which VASP finds with a GGA's potential in every method. It leaves out the frozen core's polarisation at Ga. The calculation is scalar-relativistic, with no spin–orbit coupling, and so has no g shift and no orbital term. It has no vibrations either. Nuclear spins, moments and abundances are from EasySpin's table, after Stone (IAEA INDC(NDS)-0658 and 0650).", "lab_check": "For nuclei other than transition-metal guests' own, the method passed its check against 73 measured couplings of 45 centres: HSE06's median error in a coupling's size was 7%, with 65 within 30%. DD-PBE0's was 7%, r²SCAN's 10% and PBEsol's 19%. HSE06's median error in 16 measured quadrupole couplings' sizes was 8%, and 58 of 71 centres had the point group of their source's model. Signs weren't checked, and many of the measured values were read from abstracts or from others' tables. Another 8 measured centres have no finished calculation.", "known_error": "In tests in HSE06 on a few centres, the largest coupling of the atom with the most spin changed by up to 7% in a cell twice as large (5 centres, in SiC, AlN, Si₃N₄ and HfO₂), by up to 3% with a higher cutoff and finer grids (9 centres), and by under 1% when relaxed further (10). In the first two of those tests, weaker couplings changed by up to 11% and 6%. All of those were at the Γ point. For five more centres in smaller cells of InGaZnO₄, In₂O₃ and ZnO, three of them at a mean-value point, the higher cutoff and finer grids changed none by over 4%. In narrower gaps the spin reaches further, and the errors are larger: for Se⁺ in Si, in PBEsol, 512 sites on a mesh changed the nearest Si's coupling by about 20%, and a weaker one by over a factor of two. Each PAW file was tested on a few small radicals or free ions, against all-electron X2C in PySCF in the same functional, with the coupling's operator by our own code. Each isotope below has VASP's error in a for the worst test with s-like spin, and for the worst with pure p or d spin, whose a comes from polarisation alone, where there was such a test. Those errors are percentages of the all-electron HSE06 value, and a positive one lies on the side away from zero. With p or d spin, much of r²SCAN's and PBEsol's difference from HSE06 in a is this error in the core's treatment, so b and the atoms' spins compare the functionals more fairly. The field gradients weren't tested in that way. Quadrupole couplings of B, Zn, Ga, Ge and In may be somewhat off. Searching 61 defects again, with three times the random moves, found a lower state at 7 of their 183 stable charges (4%).", "definitions": "Couplings are for H = S·A·I, with the state's whole spin S, and include the sign of the isotope's magnetic moment. The isotropic part a is the contact term. The axial part b is half of the dipolar principal value of largest size, so an axial tensor has a + 2b along its axis and a − b across it. At g = 2, 28.0 MHz splits a line by 1 mT. Vzz is the electric field gradient's principal value of largest size, and η is |Vxx − Vyy|/|Vzz|. In the methods other than HSE06, b and Vzz are from the principal values whose axes lie nearest to HSE06's. An atom's spin is the net spin, in electrons, of all the space that is nearer to it than to any other atom, so a vacancy's is shared among its neighbours. The parts by angular momentum are those within its PAW sphere, which misses much of a diffuse orbital and can take in some of a neighbour's. Places are in Å from the defect's middle. They and the axes are in the Cartesian frame of the primitive cell below. A small v is a vacancy.", "structure_in_HSE06": {"in_words": "One Ga lies between the sites, with 3 N at 1.94 to 1.95 Å and 6 Ga at 2.43 to 2.51 Å.", "atoms_as_element_x_y_z_spin": ["Ga 0.00 0.00 0.00 0.34", "N 0.00 -1.80 0.73 0.07", "N -1.56 0.90 0.73 0.07", "N 1.56 0.90 0.74 0.07", "Ga 1.66 0.96 -1.49 0.01", "Ga -1.66 0.96 -1.49 0.01", "Ga 0.00 -1.92 -1.49 0.01", "Ga 1.75 -1.01 1.49 0.00", "Ga -1.76 -1.01 1.48 0.00", "Ga 0.00 2.03 1.49 0.00"]}, "spin_on_all_atoms_by_element": {"HSE06": {"Ga": 0.46, "N": 0.54}, "DD-PBE0": {"Ga": 0.46, "N": 0.54}, "r²SCAN": {"Ga": 0.45, "N": 0.55}, "PBEsol": {"Ga": 0.44, "N": 0.56}, "PBEsol on the mesh": {"Ga": 0.44, "N": 0.56}}, "isotopes": {"⁶⁹Ga": {"I": "3/2", "γ/2π_MHz/T": 10.248, "Q_barn": 0.171, "natural_abundance_percent": 60.108, "tests_on_radicals": {"with s-like spin": {"all_electron_a_in_HSE06_MHz": 1783, "VASP's_error_percent": {"HSE06": -1, "r²SCAN": -3, "PBEsol": 0}}, "with pure p spin": {"all_electron_a_in_HSE06_MHz": -310, "VASP's_error_percent": {"HSE06": 22, "r²SCAN": 31, "PBEsol": 5}}, "VASP's_error_in_b_in_HSE06_percent": -2}}, "¹⁴N": {"I": "1", "γ/2π_MHz/T": 3.078, "Q_barn": 0.02044, "natural_abundance_percent": 99.632, "tests_on_radicals": {"with s-like spin": {"all_electron_a_in_HSE06_MHz": 127, "VASP's_error_percent": {"HSE06": 2, "r²SCAN": 13, "PBEsol": 5}}, "with pure p spin": {"all_electron_a_in_HSE06_MHz": 26.2, "VASP's_error_percent": {"HSE06": 6, "r²SCAN": 67, "PBEsol": 22}}, "VASP's_error_in_b_in_HSE06_percent": 3}}}, "about_the_shells": "No symmetry was imposed on the runs. The approximate point group has those of the crystal's operations that keep the nearby atoms within 0.07 Å (0.2 Å in a flexible network, if its bonds match), and the main spins and their couplings within 15%, in HSE06 or on a mesh if one was run. Spins and tensors are averaged over it, since the supercell and its k-point often have less symmetry than the defect. Where they split like nuclei by more than that, the group found is too low. A shell is the nuclei of one element that lie about as far from the defect's middle and whose principal values match within about 5% of the largest, by symmetry or by chance. Its values are their mean, and its place, neighbours and axis are those of one of them. Only the defect's own atoms, those with the most spin and the most strongly coupled are given, and none that lies nearly as close to the defect's image in the next cell. The values are for one frozen structure, whose spin can be gathered on fewer atoms than ESR finds. A real centre that hops or tunnels between like distortions shows their average, and one on another of the host's sites may differ.", "approximate_point_group": "C3v", "shells": [{"nucleus": "⁶⁹Ga", "count": 1, "role": "the defect's own and the one with the most spin in HSE06", "place_Å": "0.00 0.00 0.00", "neighbours": "3 N at 1.94 to 1.95 Å and 6 Ga at 2.43 to 2.51 Å", "spin_on_each_atom": {"HSE06": 0.342, "DD-PBE0": 0.331, "r²SCAN": 0.329, "PBEsol": 0.287, "PBEsol on the mesh": 0.287}, "spin_in_its_sphere_in_HSE06": {"s": 0.192, "p": 0.124, "d": 0.004}, "isotropic_a_MHz": {"HSE06": 3970, "DD-PBE0": 3888, "r²SCAN": 3807, "PBEsol": 3528, "PBEsol on the mesh": 3537}, "axial_b_MHz": {"HSE06": 78.2, "DD-PBE0": 74.3, "r²SCAN": 75.0, "PBEsol": 60.0, "PBEsol on the mesh": 59.8}, "principal_values_in_HSE06_MHz": [4126, 3892, 3892], "axis_of_b_in_HSE06": "0.00 0.00 1.00", "quadrupole_coupling_eQVzz/h_MHz": {"HSE06": -4.94, "DD-PBE0": -3.36, "r²SCAN": -4.53, "PBEsol": 1.7, "PBEsol on the mesh": 1.79}, "η_in_HSE06": 0.0}, {"nucleus": "¹⁴N", "count": 3, "place_Å": "0.00 1.89 -1.98", "from_the_nearest_atom_with_the_most_spin_Å": 2.73, "neighbours": "4 Ga at 1.95 to 1.97 Å", "spin_on_each_atom": {"HSE06": 0.081, "DD-PBE0": 0.08, "r²SCAN": 0.081, "PBEsol": 0.074, "PBEsol on the mesh": 0.075}, "spin_in_its_sphere_in_HSE06": {"s": 0.012, "p": 0.05}, "isotropic_a_MHz": {"HSE06": 34.2, "DD-PBE0": 33.4, "r²SCAN": 35.3, "PBEsol": 30.2, "PBEsol on the mesh": 30.2}, "core's_part_of_a_in_HSE06_MHz": -3.25, "axial_b_MHz": {"HSE06": 3.87, "DD-PBE0": 3.79, "r²SCAN": 3.89, "PBEsol": 3.35, "PBEsol on the mesh": 3.36}, "principal_values_in_HSE06_MHz": [41.9, 30.3, 30.3], "axis_of_b_in_HSE06": "0.00 0.79 -0.62", "quadrupole_coupling_eQVzz/h_MHz": {"HSE06": 0.58, "DD-PBE0": 0.57, "r²SCAN": 0.57, "PBEsol": 0.52, "PBEsol on the mesh": 0.52}, "η_in_HSE06": 0.27}, {"nucleus": "¹⁴N", "count": 3, "place_Å": "1.56 0.90 0.74", "from_the_nearest_atom_with_the_most_spin_Å": 1.95, "neighbours": "5 Ga at 1.95 to 2.23 Å", "spin_on_each_atom": {"HSE06": 0.07, "DD-PBE0": 0.07, "r²SCAN": 0.07, "PBEsol": 0.068, "PBEsol on the mesh": 0.068}, "spin_in_its_sphere_in_HSE06": {"s": 0.011, "p": 0.043}, "isotropic_a_MHz": {"HSE06": 33.1, "DD-PBE0": 33.6, "r²SCAN": 34.1, "PBEsol": 34.9, "PBEsol on the mesh": 35.3}, "core's_part_of_a_in_HSE06_MHz": -2.76, "axial_b_MHz": {"HSE06": 3.36, "DD-PBE0": 3.34, "r²SCAN": 3.35, "PBEsol": 3.03, "PBEsol on the mesh": 3.04}, "principal_values_in_HSE06_MHz": [39.8, 29.7, 29.7], "axis_of_b_in_HSE06": "0.48 0.28 0.83", "quadrupole_coupling_eQVzz/h_MHz": {"HSE06": 0.71, "DD-PBE0": 0.71, "r²SCAN": 0.71, "PBEsol": 0.7, "PBEsol on the mesh": 0.7}, "η_in_HSE06": 0.37}, {"nucleus": "¹⁴N", "count": 3, "place_Å": "-3.18 1.83 3.27", "from_the_nearest_atom_with_the_most_spin_Å": 4.91, "neighbours": "4 Ga at 1.94 to 1.95 Å", "spin_on_each_atom": {"HSE06": 0.009, "DD-PBE0": 0.009, "r²SCAN": 0.01, "PBEsol": 0.011, "PBEsol on the mesh": 0.011}, "spin_in_its_sphere_in_HSE06": {"s": 0.001, "p": 0.005}, "isotropic_a_MHz": {"HSE06": 3.91, "DD-PBE0": 4.15, "r²SCAN": 4.64, "PBEsol": 5.38, "PBEsol on the mesh": 5.27}, "core's_part_of_a_in_HSE06_MHz": -0.33, "axial_b_MHz": {"HSE06": 0.41, "DD-PBE0": 0.42, "r²SCAN": 0.45, "PBEsol": 0.46, "PBEsol on the mesh": 0.47}, "principal_values_in_HSE06_MHz": [4.73, 3.5, 3.5], "axis_of_b_in_HSE06": "-0.52 0.30 0.80", "quadrupole_coupling_eQVzz/h_MHz": {"HSE06": 0.18, "DD-PBE0": 0.18, "r²SCAN": 0.18, "PBEsol": 0.17, "PBEsol on the mesh": 0.18}, "η_in_HSE06": 0.17}, {"nucleus": "¹⁴N", "count": 3, "place_Å": "0.00 3.70 -4.53", "from_the_nearest_atom_with_the_most_spin_Å": 5.85, "neighbours": "4 Ga at 1.93 to 1.95 Å", "spin_on_each_atom": {"HSE06": 0.008, "DD-PBE0": 0.008, "r²SCAN": 0.009, "PBEsol": 0.009, "PBEsol on the mesh": 0.009}, "spin_in_its_sphere_in_HSE06": {"s": 0.001, "p": 0.005}, "isotropic_a_MHz": {"HSE06": 3.16, "DD-PBE0": 3.33, "r²SCAN": 3.83, "PBEsol": 4.22, "PBEsol on the mesh": 4.07}, "core's_part_of_a_in_HSE06_MHz": -0.31, "axial_b_MHz": {"HSE06": 0.38, "DD-PBE0": 0.39, "r²SCAN": 0.42, "PBEsol": 0.41, "PBEsol on the mesh": 0.41}, "principal_values_in_HSE06_MHz": [3.92, 2.79, 2.78], "axis_of_b_in_HSE06": "0.00 0.75 -0.67", "quadrupole_coupling_eQVzz/h_MHz": {"HSE06": 0.12, "DD-PBE0": 0.12, "r²SCAN": 0.12, "PBEsol": 0.11, "PBEsol on the mesh": 0.11}, "η_in_HSE06": 0.92}], "agreement_between_methods": {"about": "Each is against HSE06. The overlap is 1 − Σ|s − s′|/Σ(|s| + |s′|) over all atoms, and is 1 where their spins are the same. The counts and the mean are over the shells above that have a principal value of 5 MHz or more in HSE06, and the mean is of the changes' sizes, in the principal value whose axis lies nearest to that of HSE06's largest.", "DD-PBE0": {"overlap_of_the_atoms'_spins": 0.98, "shells_with_the_same_sign_of_a": "3 of 3", "same_strongest_shell": true, "mean_change_in_the_largest_principal_value_percent": 2}, "r²SCAN": {"overlap_of_the_atoms'_spins": 0.98, "shells_with_the_same_sign_of_a": "3 of 3", "same_strongest_shell": true, "mean_change_in_the_largest_principal_value_percent": 3}, "PBEsol": {"overlap_of_the_atoms'_spins": 0.92, "shells_with_the_same_sign_of_a": "3 of 3", "same_strongest_shell": true, "mean_change_in_the_largest_principal_value_percent": 9}}, "host_crystal": {"space_group": "P6_3mc", "primitive_cell_Å": ["3.1839 0.0000 0.0000", "-1.5920 2.7574 0.0000", "0.0000 0.0000 5.1846"], "supercell_matrix": [[3, -1, 1], [-2, -3, 2], [1, -2, -2]], "nearest_image_Å": 12.6}, "run_times": ["a rough start in PBEsol or PBEsol+U, an HSE06 relaxation, and the couplings in HSE06 and then in the three other methods, and in PBEsol on a mesh, in VASP (157 atoms): 11,328 s on 32 vCPUs (AMD EPYC)."]}